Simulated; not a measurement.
{"formula": "Rb2LiGaF6", "space_group": "R-3m", "property": "spin–orbit splittings at the band edges", "method": {"name": "r²SCAN with spin–orbit coupling", "program": "dft", "known_error": "In our tests on 11 semiconductors with no atom heavier than tellurium, r²SCAN's split-off energies were typically 5% under the measured ones (in Carrier and Wei, arXiv:cond-mat/0403409), while its gaps are usually too narrow, and its spin splittings have had only one test against measurement (Sakano et al., arXiv:1205.3005)."}, "notes": ["The bands, and so the gap, were made self-consistent with spin–orbit coupling, with no atom moved.", "The crystal has an inversion, which with time reversal keeps every level twofold, so no band's spins are split.", "The remaining notes are on the crystal's structure and ground state.", "The gap of a halide in r²SCAN is typically 25 to 35% too narrow, by our tests."], "structure": {"cell": {"a": 5.839, "c": 28.397}, "sites": [["Rb", "6c", 0, 0, 0.1275], ["Rb", "6c", 0, 0, 0.2833], ["Li", "6c", 0, 0, 0.4039], ["Ga", "3a", 0, 0, 0], ["Ga", "3b", 0, 0, 0.5], ["F", "18h", 0.1481, 0.8519, 0.4593], ["F", "18h", 0.1559, 0.8441, 0.0381]], "relaxed_in": "r²SCAN", "starting_structure": "a measured one from the Crystallography Open Database"}, "values": {"r²SCAN_gap_without_the_coupling_eV": 7.47, "r²SCAN_gap_with_the_coupling_eV": 7.47, "valence_top_at": "Γ", "conduction_bottom_at": "Γ", "valence_spin_splitting_meV": 0, "valence_spin_splitting_coefficient_α_eV_Å": 0, "conduction_spin_splitting_meV": 0, "conduction_spin_splitting_coefficient_α_eV_Å": 0}, "ground_state": {"method": "r²SCAN", "program": "dft", "energy_above_hull_meV_per_atom": 0, "magnetic_order": "none"}, "notes_on_the_results": {"notes": ["Without the coupling, neither edge is a threefold level that lies clear of the other bands, so no split-off energy is given."]}, "run_times": {"this_property": ["r²SCAN+SOC single point with band energies (20 atoms, 32 k-points, with a search for the band edges over many further k-points): 12 s on 16 vCPUs (AMD EPYC)."]}}